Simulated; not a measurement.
{"material": "amorphous SiO₂/largely crystalline HfO₂ with an oxide layer of 75% W and 25% Nb", "family": "dipole layers between amorphous silica and largely crystalline hafnia", "design": {"dopant": "W", "codopant": "Nb", "share": 25}, "added_cations_1e14_per_cm2": {"Nb": 1.81, "W": 5.44}, "method": "Learned potentials made this structure. NEP89 quenched the two films, and PET-MAD relaxed them, and then, with every mass set to 25 u, melted the middle of the stack at 5000 K, held it at 3200 K for 4.5 ps, cooled it to 1400 K in 9 ps and then to 100 K, and relaxed it. r²SCAN at 500 eV (PAW, Γ point, dipole correction) then relaxed it for up to 12 steps, towards 0.12 eV/Å. Atoms tagged 0 stayed where the potentials put them, and those tagged 2 moved as one body. The undoped stacks' and crystalline oxides' values were calculated beforehand in the DFT code, with the same PAW files. A threshold shift is the vacuum step of a blank, which is the same stack with a layer of HfO₂, less this stack's.", "check_against_measurements": "This method missed its check: for six elements, differences between mean shifts were 0.32 V off, where 0.25 was allowed and predicting no change gives 0.44. That supports a large change's direction, and not its size. The other quantities are unchecked. No measured shift was compared for Nb. No measured shift was compared for W.", "limits": "There is no silicon channel, gate metal or fixed charge, and the layer was put at the interface by hand. The potentials have no explicit long-range electrostatics. PET-MAD's energies favour large dipoles more than r²SCAN's do, so it probably exaggerates differences between layers. The slab's free faces can set its gap. The melt's height is fixed by an assumed volume for each oxide, which the added thickness mostly repeats.", "note": "This is one small glass. Its step scatters from glass to glass by 0.6 to 1.2 V, depending on the layer, so only the mean of many is a prediction. A state's shares are as the DFT code divides it among the atoms, and another division would give other shares.", "zero_of_the_shifts": "The blank only adds HfO₂ to HfO₂, which should shift nothing, yet its vacuum step lies 0.26 ± 0.05 V from that of the stack with no layer, for an unknown cause. So the zero of these shifts is unsure by about that much, and those from the blank were mostly more negative than the measured ones. This layer's mean shift is negative from the blank and positive from the stack with no layer, so the calculation doesn't show which way it moves a threshold.", "threshold_shift_of_all_cells_V": {"mean": -0.154, "standard_error": 0.077, "cells": 127, "mean_from_the_stack_with_no_layer": 0.11}, "r2SCAN": {"vacuum_step_hafnia_less_silica_eV": -0.671, "slab_gap_eV": 2.547, "highest_filled_state_shares": {"O": 0.95, "Si": 0.0, "Hf": 0.05, "W": 0.0, "Nb": 0.0}, "lowest_empty_state_shares": {"O": 0.39, "Si": 0.02, "Hf": 0.01, "W": 0.58, "Nb": 0.0}, "threshold_shift_V": -0.757, "largest_force_left_eV_per_angstrom": 0.255, "dopants": {"Nb": {"effective_coordination_number": 4.11, "oxygen_bond_angstrom": 1.875, "share_of_its_oxygens_on_Si": 0.44, "share_of_its_oxygens_on_Hf": 0.22}, "W": {"effective_coordination_number": 4.69, "oxygen_bond_angstrom": 1.845, "share_of_its_oxygens_on_Si": 0.3, "share_of_its_oxygens_on_Hf": 0.44}}, "Si_O_Si_bridges": 42, "oxygens_on_one_Si": 12, "O_O_bonds": 0}, "structure_from_the_learned_potentials": {"cell_angstrom": [10.5, 10.5, 30.0], "elements": "O Si Si Si O O O Si O O O Si Si O Si O Si Si Si O Si O O Si O O O Si Si O O O O O Si O O Si O O Si O O O O Si O O Si O O O O Si O Si O O O Si Si O O Si O O O O O O O O O O O O O O O Hf O O O Hf O O O Hf O O Hf O Hf O O O O Hf O O O Hf O O Hf O O Hf Hf Hf O O O Hf O Hf O O O O O Hf Hf Hf Hf O O O Hf Hf O O Hf O O O Hf Hf Hf O Hf O O O O O O O W O O O O O O O O O W O O O O O O O W O Nb W W Nb W O O", "tags": "0011110000011011100100011010011000111010011111001101010011111000110111101221211111121212122121112112222112212112212122121212211112221222112122211111111111111111111111111111111", "positions_angstrom": [[3.377, 3.662, 5.731], [4.443, 4.417, 6.714], [6.744, 6.149, 8.957], [7.127, 10.262, 13.29], [7.47, 6.392, 12.992], [1.64, 6.895, 11.81], [4.053, 10.207, 8.179], [3.452, 9.07, 7.176], [10.32, 10.194, 5.544], [0.429, 7.787, 6.827], [9.6, 4.135, 7.042], [4.696, 8.86, 12.206], [4.824, 10.492, 9.6], [0.727, 4.237, 5.087], [5.687, 2.309, 14.584], [3.851, 1.12, 10.184], [0.477, 7.809, 11.156], [1.226, 7.245, 8.176], [0.24, 4.218, 8.161], [3.298, 4.11, 19.025], [5.361, 7.169, 6.659], [0.87, 9.965, 7.999], [9.397, 2.346, 5.053], [8.244, 6.355, 11.548], [1.127, 1.383, 9.587], [4.699, 8.564, 6.272], [8.217, 2.337, 10.521], [9.644, 3.925, 5.455], [10.428, 0.563, 8.674], [0.718, 9.32, 11.687], [9.12, 0.131, 9.523], [4.219, 6.012, 6.592], [7.773, 5.666, 7.686], [6.551, 6.678, 5.667], [2.466, 1.918, 10.414], [5.202, 3.448, 13.474], [10.267, 3.742, 9.625], [0.819, 9.331, 6.499], [7.845, 0.154, 11.878], [2.749, 7.837, 8.014], [1.814, 3.294, 5.933], [7.479, 6.871, 10.214], [4.765, 9.232, 10.622], [6.23, 1.0, 13.835], [8.21, 9.792, 14.404], [3.134, 6.328, 11.759], [6.019, 4.172, 6.322], [0.948, 5.666, 8.272], [7.847, 0.758, 10.373], [6.406, 0.5, 9.609], [9.992, 1.498, 7.421], [9.565, 7.268, 11.699], [1.41, 1.772, 5.523], [4.156, 4.538, 9.717], [2.364, 9.515, 6.048], [7.235, 5.285, 6.177], [3.551, 9.724, 12.967], [3.095, 3.446, 10.41], [0.574, 7.802, 9.556], [9.328, 3.448, 10.922], [8.057, 5.774, 14.388], [4.112, 3.984, 8.239], [5.928, 7.349, 8.187], [10.37, 1.303, 5.839], [5.784, 4.999, 9.682], [10.167, 3.034, 12.286], [1.483, 3.366, 7.531], [4.264, 7.318, 12.307], [6.112, 9.058, 12.932], [8.578, 4.816, 11.242], [1.734, 3.222, 14.056], [8.346, 4.826, 5.06], [3.409, 1.535, 19.347], [3.332, 5.393, 23.129], [10.331, 0.142, 23.126], [3.249, 6.607, 19.439], [6.83, 7.92, 22.939], [6.882, 6.704, 19.52], [5.229, 6.622, 17.616], [3.266, 8.155, 20.786], [5.129, 1.545, 21.272], [1.587, 1.579, 21.334], [8.513, 6.79, 21.268], [10.332, 3.919, 24.515], [2.049, 1.593, 11.965], [8.58, 2.625, 24.886], [0.268, 3.74, 18.874], [1.581, 1.256, 23.409], [1.291, 6.077, 17.447], [5.08, 7.878, 24.894], [3.332, 3.918, 24.512], [8.44, 5.528, 17.759], [5.083, 1.255, 23.409], [10.48, 8.344, 16.39], [1.647, 6.854, 14.782], [4.943, 0.904, 17.529], [3.33, 2.666, 22.925], [8.575, 0.054, 19.493], [5.348, 3.846, 17.414], [1.585, 5.065, 24.946], [3.331, 0.14, 23.123], [8.581, 6.511, 23.426], [1.58, 2.625, 24.88], [8.433, 9.379, 21.148], [10.443, 2.296, 17.519], [8.582, 10.322, 24.943], [10.332, 5.395, 23.133], [6.735, 8.244, 20.906], [10.33, 9.175, 24.522], [5.102, 0.331, 19.479], [7.431, 8.328, 16.825], [5.081, 2.624, 24.881], [10.324, 2.67, 22.928], [1.588, 5.395, 19.498], [5.082, 5.064, 24.944], [10.38, 8.172, 20.747], [10.322, 7.922, 22.94], [8.579, 7.879, 24.901], [1.61, 9.185, 20.682], [6.83, 2.668, 22.926], [8.455, 3.015, 17.356], [8.581, 1.258, 23.412], [6.845, 2.815, 20.804], [5.084, 6.507, 23.422], [6.833, 3.917, 24.514], [8.638, 1.599, 21.243], [5.096, 4.019, 20.896], [10.162, 6.321, 19.527], [3.723, 2.417, 17.502], [3.331, 9.173, 24.518], [6.833, 5.393, 23.131], [1.582, 10.32, 24.94], [0.002, 2.67, 20.774], [5.08, 10.32, 24.941], [1.579, 7.879, 24.893], [8.583, 5.066, 24.947], [4.962, 5.492, 19.501], [3.281, 2.849, 20.843], [6.832, 9.173, 24.52], [1.591, 4.063, 21.024], [1.582, 6.508, 23.423], [6.832, 0.14, 23.126], [3.329, 7.918, 22.938], [1.513, 6.721, 21.236], [4.152, 2.289, 15.256], [5.003, 9.347, 21.056], [8.94, 0.282, 17.18], [6.921, 4.291, 19.126], [8.436, 5.628, 19.646], [9.736, 8.987, 19.071], [6.719, 9.387, 19.025], [1.025, 0.078, 14.338], [4.228, 8.961, 18.705], [6.797, 2.846, 15.592], [9.205, 6.729, 14.984], [1.808, 2.21, 16.981], [0.16, 4.626, 15.536], [6.875, 1.416, 19.398], [0.452, 6.571, 15.953], [4.937, 8.874, 16.008], [3.54, 4.92, 15.502], [7.029, 5.391, 15.596], [9.886, 2.087, 15.179], [3.222, 5.037, 12.738], [8.727, 4.342, 13.939], [8.699, 4.161, 20.755], [5.538, 8.369, 17.513], [3.469, 5.909, 10.234], [1.793, 10.41, 12.815], [3.462, 3.892, 14.163], [10.333, 3.416, 14.181], [8.835, 9.282, 16.163], [7.111, 4.133, 17.034], [5.08, 6.737, 21.232], [10.206, 1.304, 19.219]]}, "structure_after_r2SCAN": {"cell_angstrom": [10.5, 10.5, 30.0], "elements": "O Si Si Si O O O Si O O O Si Si O Si O Si Si Si O Si O O Si O O O Si Si O O O O O Si O O Si O O Si O O O O Si O O Si O O O O Si O Si O O O Si Si O O Si O O O O O O O O O O O O O O O Hf O O O Hf O O O Hf O O Hf O Hf O O O O Hf O O O Hf O O Hf O O Hf Hf Hf O O O Hf O Hf O O O O O Hf Hf Hf Hf O O O Hf Hf O O Hf O O O Hf Hf Hf O Hf O O O O O O O W O O O O O O O O O W O O O O O O O W O Nb W W Nb W O O", "tags": "0011110000011011100100011010011000111010011111001101010011111000110111101221211111121212122121112112222112212112212122121212211112221222112122211111111111111111111111111111111", "positions_angstrom": [[3.377, 3.662, 5.731], [4.443, 4.417, 6.714], [6.761, 6.169, 8.935], [7.064, 10.407, 13.289], [7.326, 6.544, 12.724], [1.806, 7.276, 11.649], [4.053, 10.207, 8.179], [3.452, 9.07, 7.176], [10.32, 10.194, 5.544], [0.429, 7.787, 6.827], [9.6, 4.135, 7.042], [4.708, 8.847, 12.195], [4.834, 10.455, 9.596], [0.727, 4.237, 5.087], [5.456, 2.478, 14.294], [3.873, 1.082, 10.196], [0.444, 7.922, 11.097], [1.226, 7.245, 8.176], [0.24, 4.218, 8.161], [2.825, 4.533, 18.65], [5.361, 7.169, 6.659], [0.87, 9.965, 7.999], [9.397, 2.346, 5.053], [8.243, 6.402, 11.396], [1.146, 1.391, 9.558], [4.699, 8.564, 6.272], [8.082, 2.353, 10.352], [9.644, 3.925, 5.455], [10.428, 0.563, 8.674], [0.447, 9.43, 11.675], [9.122, 0.136, 9.523], [4.219, 6.012, 6.592], [7.773, 5.666, 7.686], [6.551, 6.678, 5.667], [2.493, 1.894, 10.399], [4.906, 3.589, 13.199], [10.228, 3.731, 9.592], [0.819, 9.331, 6.499], [7.811, 0.212, 11.854], [2.749, 7.837, 8.014], [1.814, 3.294, 5.933], [7.563, 6.996, 10.068], [4.807, 9.189, 10.6], [6.094, 1.188, 13.601], [8.067, 10.068, 14.503], [3.157, 6.444, 11.683], [6.019, 4.172, 6.322], [0.948, 5.666, 8.272], [7.815, 0.748, 10.329], [6.405, 0.45, 9.544], [9.992, 1.498, 7.421], [9.673, 7.099, 11.655], [1.41, 1.772, 5.523], [4.183, 4.536, 9.72], [2.364, 9.515, 6.048], [7.235, 5.285, 6.177], [3.452, 9.636, 12.843], [3.148, 3.423, 10.416], [0.5, 7.85, 9.495], [9.159, 3.469, 10.776], [7.787, 5.947, 14.156], [4.112, 3.984, 8.239], [5.928, 7.349, 8.187], [10.37, 1.303, 5.839], [5.804, 5.032, 9.68], [9.94, 3.053, 12.148], [1.483, 3.366, 7.531], [4.399, 7.263, 12.274], [6.069, 9.166, 12.976], [8.414, 4.845, 11.049], [1.47, 3.142, 13.8], [8.346, 4.826, 5.06], [2.94, 1.966, 18.988], [2.833, 5.88, 22.746], [9.832, 0.629, 22.743], [2.739, 7.014, 19.095], [6.332, 8.408, 22.556], [6.389, 7.162, 19.115], [4.682, 7.013, 17.237], [2.749, 8.597, 20.379], [4.634, 2.019, 20.906], [1.122, 2.036, 20.958], [8.022, 7.252, 20.872], [9.833, 4.406, 24.132], [2.056, 1.557, 11.931], [8.081, 3.112, 24.503], [-0.154, 4.077, 18.531], [1.082, 1.743, 23.025], [0.928, 6.39, 17.063], [4.582, 8.365, 24.511], [2.833, 4.405, 24.128], [7.968, 5.924, 17.403], [4.584, 1.742, 23.026], [10.179, 8.677, 16.082], [1.434, 7.399, 14.44], [4.481, 1.216, 17.212], [2.831, 3.154, 22.542], [8.015, 0.599, 19.178], [4.949, 4.132, 17.086], [1.086, 5.553, 24.562], [2.832, 0.627, 22.74], [8.083, 6.998, 23.043], [1.082, 3.112, 24.496], [8.033, 9.811, 20.723], [10.025, 2.542, 17.254], [8.083, 10.809, 24.559], [9.833, 5.882, 22.75], [6.221, 8.685, 20.524], [9.832, 9.662, 24.138], [4.595, 0.741, 19.161], [6.901, 8.695, 16.579], [4.583, 3.111, 24.498], [9.825, 3.158, 22.544], [1.092, 5.8, 19.127], [4.583, 5.552, 24.561], [9.859, 8.599, 20.306], [9.824, 8.409, 22.557], [8.08, 8.366, 24.518], [1.055, 9.596, 20.092], [6.331, 3.156, 22.543], [8.073, 3.41, 17.187], [8.082, 1.745, 23.028], [6.328, 3.294, 20.449], [4.585, 6.994, 23.039], [6.334, 4.404, 24.131], [8.115, 2.072, 20.87], [4.6, 4.49, 20.537], [9.682, 6.763, 19.123], [3.285, 2.76, 17.127], [2.833, 9.661, 24.135], [6.335, 5.881, 22.748], [1.084, 10.808, 24.556], [-0.472, 3.11, 20.424], [4.582, 10.807, 24.557], [1.08, 8.366, 24.51], [8.084, 5.554, 24.563], [4.445, 5.924, 19.113], [2.794, 3.304, 20.463], [6.333, 9.66, 24.137], [1.109, 4.529, 20.679], [1.083, 6.995, 23.04], [6.334, 0.627, 22.743], [2.83, 8.405, 22.554], [0.989, 7.205, 20.863], [3.904, 2.345, 14.937], [4.492, 9.798, 20.742], [8.477, 0.84, 16.986], [6.433, 4.745, 18.798], [7.933, 6.079, 19.268], [9.0, 9.312, 18.448], [6.212, 9.848, 18.726], [1.062, 0.238, 14.322], [3.74, 9.336, 18.404], [6.49, 3.094, 15.342], [8.942, 6.881, 14.764], [1.377, 2.489, 16.673], [0.146, 4.996, 14.972], [6.363, 1.88, 19.049], [0.21, 6.976, 15.547], [4.39, 9.246, 15.674], [3.045, 4.798, 15.395], [6.625, 5.658, 15.25], [9.591, 2.37, 15.079], [2.894, 5.188, 12.67], [8.467, 4.497, 13.782], [8.232, 4.624, 20.374], [5.04, 8.755, 17.158], [3.468, 5.905, 10.193], [1.714, 10.386, 12.784], [3.124, 3.896, 13.95], [10.096, 3.598, 13.968], [8.519, 9.589, 16.399], [6.707, 4.437, 16.727], [4.594, 7.214, 20.83], [9.796, 1.612, 19.002]]}, "run_times": ["melt and quench of 2 cells with the learned potential PET-MAD, 64 runs (175 atoms): 2,221 to 6,387 s each on 4 vCPUs (AMD EPYC, Intel Xeon).", "r²SCAN relaxation, 128 runs (175 atoms): 112 to 1,471 s each on 16 vCPUs (AMD EPYC, Intel Xeon).", "HSE06 single point, 4 runs (175 atoms): 628 to 1,194 s each on 16 vCPUs (AMD EPYC, Intel Xeon)."]}